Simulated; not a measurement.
{"formula": "Ba7In3O2", "space_group": "Cmmm", "property": "magnetic ground state among collinear orders", "method": {"name": "r²SCAN", "program": "dft", "known_error": "On metals with no moment on V to Ni or in an f shell in our tests, it told rightly whether a magnet has a net moment or is an antiferromagnet in 4 of 7, gave moments to 7 of 18 that have no magnetic order, and made weak magnets' moments several times too large. Its competing phases and elements may have used one too. Put on one zero, their energies agreed within 0.13 meV per atom in nine of ten, but about one magnetic run in fifty ended in another state."}, "notes": ["The moments are spins alone, and a site's is that within a sphere whose radius is about 0.4 of its atom's shortest bond.", "A label such as In1 counts that element's sites, in the structure's order."], "caution": "Some of these results are doubtful; see the notes after them.", "values": {"magnetic_order": "ferromagnetic", "kind_of_order_is_decided_in_this_method": false, "net_moment_μB_per_formula_unit": 0.58, "magnetisation_T": 0.017, "site_moments_μB": {"In1": 0.17}, "spin_polarisation_at_fermi_level_percent": -35, "list_of_orders": [{"order": "parallel spins", "energy_meV_per_magnetic_atom": 0}, {"order": "no moments", "energy_meV_per_magnetic_atom": 1.8}]}, "structure": {"cell": {"a": 5.395, "b": 26.651, "c": 5.594}, "sites": [["Ba", "2a", 0, 0, 0], ["Ba", "4i", 0, 0.2044, 0], ["Ba", "4i", 0, 0.4002, 0], ["Ba", "4j", 0, 0.1065, 0.5], ["In", "2c", 0.5, 0, 0.5], ["In", "4j", 0, 0.2916, 0.5], ["O", "4i", 0, 0.104, 0]], "relaxed_in": "r²SCAN", "starting_structure": "a calculated one from the Alexandria database"}, "ground_state": {"method": "r²SCAN", "program": "dft", "energy_above_hull_meV_per_atom": 7}, "notes_on_the_results": {"notes": ["By their coarse meshes of k-points, the list's energies can be several meV off.", "The polarisation is averaged over about 0.1 eV, and is negative since it favours the minority spin.", "The magnetic order is undecided, since a rougher run with opposed spins, which are slight within the atomic spheres, ended near or below parallel spins and wasn't followed up. The values are for the lowest of the other states. DFT often gives a metal weak moments that the real one lacks, so this one's may not be real.", "No state is clearly lower than this one, of those found from eight collinear starts. The list's distances and energies, per magnetic atom, are from rougher runs with fewer k-points, on the structure relaxed from parallel spins. With the full k-points, and relaxed only where that promised a gain, the best other state lies 5.1 meV per magnetic atom higher. Most of the moment lies outside the spheres of the atoms that count as magnetic, so these energies aren't couplings between those atoms' spins. One rougher run, whose opposed spins are slight within the atomic spheres, ended 0.3 meV per magnetic atom below parallel spins, and isn't counted among the other states. So their lead may be smaller. The atoms that count as magnetic here are 1/3 of the In."]}}